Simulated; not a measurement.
{"formula": "Ti3Nb2In2", "space_group": "C2/m", "property": "magnetic ground state among collinear orders", "method": {"name": "r²SCAN", "program": "dft", "known_error": "On metals with no moment on V to Ni or in an f shell in our tests, it told rightly whether a magnet has a net moment or is an antiferromagnet in 4 of 7, gave moments to 7 of 18 that have no magnetic order, and made weak magnets' moments several times too large. Its competing phases and elements may have used any of our builds. Put on one zero, their energies agreed within 0.13 meV per atom in nine of ten, but about one magnetic run in fifty ended in another state."}, "notes": ["The moments are spins alone, and a site's is that within a sphere whose radius is about 0.4 of its atom's shortest bond.", "A label such as Ti1 counts that element's sites, in the structure's order.", "The polarisation is averaged over about 0.1 eV.", "r²SCAN can give a metal moments that are too large, or that the real one lacks, and can choose the wrong order."], "caution": "Some of these results are doubtful; see the notes after them.", "structure": {"cell": {"a": 10.157, "b": 3.645, "c": 7.064, "beta": 97.47}, "sites": [["Ti", "2a", 0, 0, 0], ["Ti", "4i", 0.151, 0, 0.4204], ["Nb", "4i", 0.2899, 0, 0.8645], ["In", "4i", 0.4268, 0, 0.2857]], "relaxed_in": "r²SCAN", "starting_structure": "a calculated one from the Alexandria database"}, "values": {"magnetic_order": "ferromagnetic", "kind_of_order_is_decided_in_this_method": true, "net_moment_μB_per_formula_unit": 0.55, "magnetisation_T": 0.049, "site_moments_μB": {"Ti1": 0.66, "Ti2": -0.29, "Nb": 0.16}, "spin_polarisation_at_fermi_level_percent": 4, "list_of_orders": [{"order": "parallel spins", "energy_meV_per_magnetic_atom": 0}, {"order": "spins opposed in half of the Ti2–Ti2 pairs at 2.84 Å, all of the Ti1–Ti2 pairs at 3.16 Å, all of the Ti2–Ti2 pairs at 3.40 Å and all of the Ti1–Ti1 pairs at 7.06 Å", "energy_meV_per_magnetic_atom": 14.1}, {"order": "spins opposed in half of the Ti2–Ti2 pairs at 2.84 Å, all of the Ti1–Ti2 pairs at 3.16 Å, none of the Ti2–Ti2 pairs at 3.40 Å and none of the Ti1–Ti1 pairs at 7.06 Å", "energy_meV_per_magnetic_atom": 18.7}]}, "ground_state": {"method": "r²SCAN", "program": "dft", "energy_above_hull_meV_per_atom": 51}, "notes_on_the_results": {"notes": ["By their coarse meshes of k-points, the list's energies can be several meV off.", "The opposed moments on Ti are too small to count in the order's name, and over 0.5 μB they would make it ferrimagnetic.", "This is the lowest state found from 13 collinear starts. The list's distances and energies, per magnetic atom, are from rougher runs with fewer k-points, on the structure relaxed from parallel spins. With the two compared states relaxed and with the full k-points, the best other state lies 10.6 meV per magnetic atom higher. The list leaves out further states, from +19.9 up. The atoms that count as magnetic here are 1/3 of the Ti."]}}